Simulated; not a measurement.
{"formula": "NbN", "space_group": "P6_3/mmc", "property": "optical response and colour of a metal", "method": {"name": "r²SCAN", "program": "dft", "known_error": "In our tests on 21 metals, its reflectance near 633 nm missed the measured one by 4 percentage points in the median, but by 19 to 28 in copper, TiN and AuAl₂, and in an earlier test by 38 in VN."}, "notes": ["The spectrum is that of independent particles, without local fields or spin–orbit coupling. The free electrons' damping isn't calculated, but taken as 0.1 eV. The transitions between bands are smeared by 0.1 eV, and their lifetimes, which would smooth peaks and dips, are left out.", "A reflectance is a flat surface's at normal incidence, and the colour is that of its mirror reflection in daylight. They and ε are means over polarisations. The film is free-standing and has that mean ε, and the sunlight is AM1.5G. The sphere is far smaller than the wavelength, and a value for a range is a mean over photon energy.", "The lowest plasmon is taken as the first energy at which ε₁ rises through zero with an ε₂ under 2, or under 5 if that zero is sharp. The strongest peak of energy loss can lie far higher. Over 8 eV ε₁ often grazes zero, so the plasmon can be many eV wide, and another zero could have counted. Its energy hasn't been tested against measurement.", "The remaining notes are on the crystal's structure and ground state.", "A real form can lie above another if it is made at high pressure or temperature. DFT can also misrank two forms, as r²SCAN puts rutile above anatase, and hcp Co above bcc."], "structure": {"cell": {"a": 2.97, "c": 5.58}, "sites": [["Nb", "2c", "1/3", "2/3", 0.25], ["N", "2a", 0, 0, 0]], "relaxed_in": "r²SCAN", "starting_structure": "a measured one from the Crystallography Open Database"}, "values": {"unscreened_plasma_energy_of_free_electrons_eV": 3.1, "least_unscreened_plasma_energy_over_polarisations_eV": 2.91, "polarisation_of_plasmon_and_onset": "along c", "lowest_plasmon_eV": 12.36, "interband_onset_eV": 0.59, "reflectance_percent": {"450 nm": 49, "550 nm": 44, "633 nm": 45, "650 nm": 44}, "permittivity_at_633_nm": {"ε1": 20, "ε2": 14}, "interband_ε2": {"0.5 eV": 3.4, "0.75 eV": 4.7, "1 eV": 5.8, "1.25 eV": 8.4, "1.5 eV": 12, "2 eV": 15, "3 eV": 23, "5 eV": 8.3}, "colour_CIELAB": {"L*": 73, "a*": 2, "b*": -4, "C*": 4}, "sunlight_absorbed_by_an_opaque_piece_percent": 56, "daylight_through_a_10_nm_film_percent": 24, "width_of_hyperbolic_range_eV": 0.16, "absorption_of_a_small_sphere_in_water_um2_per_um3": {"400 to 700 nm": 6.7, "700 to 1350 nm": 2.8}, "mean_interband_ε2_from_800_to_2500_nm": 6.9}, "measured": ["Measured on NbN (Fm-3m): plasma energy 7.17 eV (film, 295 K, Drude-Lorentz fit to published optical spectra).", "Measured on NbN (Fm-3m): plasma energy 8.89 eV (film, Drude-Lorentz fit to a published dielectric function)."], "ground_state": {"method": "r²SCAN", "program": "dft", "energy_above_hull_meV_per_atom": 27, "magnetic_order": "none"}, "notes_on_the_results": {"notes": ["The free electrons' plasma energy is 3.10 eV (2.9 across c and 3.4 along c). The plasmon is given for light polarised along c, where the crystal conducts best. That polarisation's ε₁ first rises through zero at 0.91 eV, but with an ε₂ of 3.2 that is too damped to count as a plasmon. With such a loss a zero counts only if its width is under a fifth of its energy, and this one's is 0.21 eV, which depends on the assumed damping. The lowest zero that is sharp, or has little loss, is the plasmon at 12.36 eV.", "Up to 8 eV, the mean ε₂ of the transitions between bands has local peaks of 23 at 3.0 eV and 13 at 6.4 eV. For light polarised along c, the ε₂ of the transitions between bands first reaches 1 at 0.59 eV. A clear window, in which it stays under 1 just above the plasmon, is looked for only where the plasmon lies under 5 eV.", "At 633 nm, by axis, ε is 23 + 20i across c and 13 + 4.2i along c. Depending on the polarisation, it reflects 50% across c and 33% along c, a contrast of 17 points.", "Between 0.5 and 5 eV, a small sphere of it in water absorbs with its most prominent peak at 0.83 eV, where its cross-section for each volume is 8.9 μm² per μm³ and ε is −2.9 + 3.6i for the polarisation that absorbs most. By 5 eV that cross-section has risen further, to 41. The sphere's plasmon needs ε₁ near −3.5 and a small ε₂.", "From 0.64 eV to 0.80 eV the crystal is hyperbolic: ε₁ is negative for one polarisation and positive for another, and in both larger in size than ε₂. The loss matters least at 0.74 eV, where ε is 14 + 8.3i across c and −7.1 + 4.3i along c. Its lower end is set by the positive ε₁, where ε is 8.4 + 9.0i across c. Its upper end is set by the negative ε₁, where ε is −3.7 + 3.8i along c.", "The remaining notes are on the crystal's structure and ground state.", "The crystal lies 27 meV per atom above another structure of this formula, one built by analogy with a form of TaN, in space group P-62m."]}, "run_times": {"this_property": ["r²SCAN single point with independent-particle optics (4 atoms, 1,800 k-points, 25 empty bands): 31 min on 4 vCPUs (Intel Xeon)."]}}